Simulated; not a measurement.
{"formula": "BaAgPuS3", "space_group": "Cmcm", "property": "refractive index and optical absorption", "method": {"name": "r²SCAN+rVV10 by independent particles, moved to HSE06's gap, without excitons, local fields, phonons or spin–orbit coupling", "program": "dft", "known_error": "We have no test on magnets, and in our tests on 54 other crystals with direct gaps over 1.2 eV, it missed the refractive index measured below the gap by 3% on average."}, "notes": ["Spin–orbit coupling, which is left out, splits a partly filled f shell, and may change the gap and this spectrum markedly.", "The onsets share the error of HSE06's gap. We have no test on such magnets, and in our tests on four magnetic dioxides of actinides HSE06 missed the measured gap by 0.3 eV on average.", "Coordinates of k are in the reciprocal axes of the conventional cell.", "The remaining notes are on the crystal's structure and ground state.", "A partly filled 5f shell has several states in r²SCAN, and a calculation can end in one that is up to 0.1 eV per atom above the lowest, with another gap and another ranking of the magnetic orders.", "r²SCAN puts the filled 5f levels of plutonium too high and the empty ones too low, so the real gap may be much wider than r²SCAN's.", "r²SCAN+rVV10 can choose the wrong magnetic order, or give one to a crystal that really has none."], "caution": "Some of these results are doubtful; see the notes after them.", "structure": {"cell": {"a": 4.169, "b": 13.641, "c": 10.421}, "sites": [["Ag", "4c", 0, 0.4696, 0.25], ["Ba", "4c", 0, 0.747, 0.25], ["Pu", "4a", 0, 0, 0], ["S", "4c", 0, 0.0782, 0.25], ["S", "8f", 0, 0.3644, 0.053]], "relaxed_in": "r²SCAN+rVV10", "starting_structure": "a calculated one from the Alexandria database"}, "values": {"refractive_index_at_long_wavelengths": 2.49, "electronic_permittivity": 6.19, "refractive_index_at_589_nm": 2.86, "refractive_index_at_589_nm_by_polarisation": {"along a": 3.15, "along b": 2.56, "along c": 2.84}, "birefringence_at_long_wavelengths": 0.153, "birefringence_at_589_nm": 0.588, "abbe_number": null, "onset_of_direct_absorption_at_1_per_μm_eV": 1.89, "onset_above_band_gap_eV": 0.26, "onset_of_direct_absorption_at_10_per_μm_eV": 2.21, "direct_absorption_at_589_nm_per_μm": 3.6, "efficiency_of_an_ideal_solar_cell_0.5_μm_thick_by_direct_absorption_percent": 20.9}, "ground_state": {"method": "r²SCAN+rVV10", "program": "dft", "energy_above_hull_meV_per_atom": 0, "magnetic_order": "ferromagnetic", "kind_of_order_is_decided_in_this_method": false}, "notes_on_the_results": {"notes": ["Every transition is moved up by 1.07 eV, which makes the least direct gap 1.83 eV, as in HSE06. The band gap in HSE06 is 1.63 eV, and without phonons nothing is absorbed between the two.", "The transition across r²SCAN+rVV10's least direct gap, at a point near k = (0.44, 0, 0), is forbidden or nearly so: its Kane energy 2|p|²/m is under 0.01 eV. No transition at that point up to 3.0 eV higher has a mean Kane energy of 1 eV.", "The polarisations' onsets lie close together: their spread, from where one reaches 1 per μm to where all do, is 0.07 eV.", "Up to 9 eV, the mean ε₂, smoothed by 0.1 eV, has peaks of 2.6 at 2.3 eV, 1.7 at 2.8 eV and 8.2 at 5.8 eV.", "Light of 589 nm lies above the direct gap, so the index there is the real part of a complex one, which we haven't tested and which can change fast with the wavelength. The mean index doesn't rise from 656 nm to 486, where it is 2.80 and 2.54, so it has no Abbe number.", "Sunlight (AM1.5G) offers 24.7 mA/cm² above the band gap of 1.63 eV, of which a film 500 nm thick on a mirror, with no reflection at its front, absorbs 17.2 by direct transitions. With only the radiative loss of a perfect absorber with that gap, a film's efficiency would be 20.9%. That is as uncertain as the absorption near the edge.", "The shift exceeds the gap that it corrects, so the strength of the absorption near the edge is uncertain. Where that absorption is strong, the index is uncertain too, even at long wavelengths. In a magnet one shift for all transitions is crude, and those within an ion's own shell, which colour many such crystals, are missing. With Pu, spin–orbit coupling could lower the edge by anything from almost nothing to about 1.2 eV, and no value from this spectrum is corrected for that. If p, d or f levels of Pu form a band edge, spin–orbit coupling mixes them, which can brighten a weak or forbidden transition, though not one that parity forbids. r²SCAN+rVV10 misplaces the f levels of Pu, so the transitions from or to them are unreliable.", "The remaining notes are on the crystal's structure and ground state.", "The ground state's moments on plutonium are the spins alone, without the orbital moments that spin–orbit coupling brings. The real moments on plutonium, and their order, may be quite different, or they may vanish.", "The magnetic order is undecided, since the lowest states are too close to rank with confidence.", "The gap depends on the order: in r²SCAN+rVV10 and on the same k-points, another state, with opposed spins and no net moment, has a gap that is 0.05 eV wider."]}, "run_times": {"this_property": ["HSE06 single point with band energies, 2 runs (12 atoms, 24 k-points, bands at 5 k-points, spin-polarised): 5.3 to 7.8 min each on 16 vCPUs (Intel Xeon).", "PBEsol+U single point, 2 runs (12 atoms, 12 k-points, spin-polarised): 15 to 26 s each on 4 vCPUs (Intel Xeon).", "PBEsol+U search for the lowest filling of the orbitals (12 atoms, 12 k-points, spin-polarised, light settings): 92 s on 4 vCPUs (Intel Xeon).", "r²SCAN+rVV10 single point with independent-particle optics, 2 runs (12 atoms, 144 k-points, spin-polarised): 60 s (1 k-point for the optics, 53 empty bands) and 10 min (89 empty bands, k·p interpolation between the k-points) on 16 vCPUs (Intel Xeon).", "Together these used 6.7 vCPU-hours."]}}